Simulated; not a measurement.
{"material": "amorphous Ta₀.₆Nb₀.₄O₁.₅₂N₀.₆₅ on GaN", "family": "amorphous insulators on GaN and silicon carbide", "design": {"channel": "GaN", "host": "Ta", "guest": "Nb", "share": 0.4, "nitrogen": 0.3}, "what": "band alignment of amorphous Ta₀.₆Nb₀.₄O₁.₅₂N₀.₆₅ on GaN(0001)", "method": "The line-up is the mean of 10 stacks in r²SCAN, and the insulator's edges are the median of 6 vibrating cells in dielectric-dependent PBE0. All were quenched with the learned potential PET-MAD. The channel's edges are HSE06's, with spin–orbit coupling. The code is our DFT code, but for the channel's lattice and spin–orbit shift and the permittivity, which are VASP's. The interfaces are abrupt, with no interlayer. A stack has a gap if r²SCAN gives it over 0.3 eV at its one k-point. The others are averaged in, and the barriers are unsound if they are the majority. The optical permittivity is from r²SCAN in VASP.", "check_against_measurements": {"summary": "Barriers for holes were compared with 18 photoemission values from three groups, mostly of simple oxides on GaN. A change of insulator within one group's values was 0.63 eV off, against 1.03 eV for predicting no change, but among the metal oxides alone it was hardly better than predicting no change. Barriers for electrons failed the same check (1.6 eV off, no better than no change), and oxynitrides, the interface's own dipole and the other properties are unchecked.", "properties": {"barrier for holes": {"bar": "missed, with an error in a change of 0.63 eV, where 0.5 was allowed and predicting no change gives 1.03", "least_change_taken_as_resolved": "0.65 eV"}}, "failed": {"barrier for electrons": "an error in a change of 1.63 eV, against a bar of 0.50 and 1.60 for predicting no change"}}, "known_limit": "Against 12 measured cases on GaN and SiC, ten of this method's conduction edges were within about 0.8 eV, as often high as low. MgO's was about 3 eV too low, and that of an oxide of Al and Ti 1.5 eV too high. So a change in the barrier for electrons between insulators was no better than predicting none.", "caveats": ["By our own rule, a cell is partly crystallised if its cations' strongest Bragg peak is over half a perfect crystal's. Glassy ones have 0.15 to 0.4 of it, and some lie between.", "The hybrid's gaps of these glasses can miss those of real films by about 2 eV either way. Silica's is 9.9 eV against a measured 8.9 (Afanas'ev and Stesmans, 2000), and MgO's barriers on GaN are 2.3 eV for holes and 0.1 for electrons, against a measured 1.2 and 2.8 (Supardan and colleagues, 2019)."], "against_photoemission": "This very pair wasn't compared. In the check's Ta₂O₅ on GaN, the insulator's conduction edge over the channel's valence edge is 0.78 eV above one group's measured value, and the barrier for holes is 0.44 eV above one group's measured value. Nitrogen moves the valence edge, and this design may miss by another amount.", "percent_of_stacks_with_a_gap": 100.0, "channel_gap_ev": 3.154, "values": {"electron_barrier_ev": 0.262, "hole_barrier_ev": 0.085, "insulator_gap_ev": 3.501, "density_g_cm3": 6.483, "optical_permittivity": 5.539}, "standard_errors_of_sampling": {"electron_barrier_ev": 0.067, "hole_barrier_ev": 0.087, "insulator_gap_ev": 0.11, "density_g_cm3": 0.103, "optical_permittivity": 0.152}, "partly_crystallised_but_counted_with_the_rest": {"stacks": "0 of 10", "cells_of_the_glass": "0 of 6"}, "definitions": "The barrier for holes is the channel's valence edge less the insulator's, and that for electrons is the insulator's conduction edge less the channel's. By our own rule, the glass's valence edge passes over one filled level for every 20 anions, which in oxides usually puts it 0.2 to 0.7 eV under the highest, and with nitrogen can put it further. Its conduction edge passes over up to as many empty levels that are spread over fewer than ten atoms.", "run_times": ["r²SCAN and HSE06 on the channel's crystal in our DFT code (4 atoms): 11 s on 16 vCPUs (Intel Xeon).", "melt, quench and vibrations of the glass with PET-MAD, 6 runs (95 atoms): 1,783 to 2,959 s each on 4 vCPUs (AMD EPYC).", "r²SCAN relaxation of the glass in our DFT code, 6 runs (95 atoms): 259 to 1,347 s each on 16 vCPUs (Intel Xeon).", "levels of the glass in our DFT code, once with HSE06 and twice with dielectric-dependent PBE0, 6 runs (95 atoms): 275 to 413 s each on 16 vCPUs (Intel Xeon).", "melt and quench of the insulator on the channel with PET-MAD, 10 runs (287 atoms): 957 to 2,280 s each on 16 vCPUs (AMD EPYC, Intel Xeon).", "r²SCAN relaxation of the stack in our DFT code, 10 runs (377 atoms): 342 to 1,362 s each on 16 vCPUs (Intel Xeon)."]}